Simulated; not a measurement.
{"material": "amorphous Sn₀.₉Si₀.₁O₂ on InGaAs₂", "family": "amorphous insulators on silicon, germanium and other cubic channels", "design": {"channel": "InGaAs2", "host": "Sn", "guest": "Si", "share": 0.1, "nitrogen": 0}, "what": "one cell of amorphous Sn₀.₉Si₀.₁O₂", "formula": "Sn33O74Si4", "method": "Quenched from the melt with the learned potential PET-MAD, which also gave the vibrations, and relaxed with its cell in r²SCAN (our DFT code). The gap with vibrations is from one snapshot, so its difference from the gap at rest is noisy. A gap is at Γ. It passes over one filled level for every 20 anions, and up to as many empty ones that are spread over fewer than ten atoms. The optical permittivity is from r²SCAN in VASP.", "check_against_measurements": {"summary": "This method failed its check, against internal photoemission from one group on 12 channels and photoemission from seven groups on silicon. Between channels, a change in the insulator's conduction edge over the channel's valence edge was 0.68 eV off (root mean square), where 0.5 was allowed and predicting no change gives 0.70. A change of insulator was 0.69 eV off for electrons, against 0.64, and 0.87 for holes, against 0.92. Without silica, both were about twice as far off as predicting no change. Against internal photoemission, the conduction edges of insulators other than silica lay 0.5 eV too low on silicon, on average, and 0.5 eV too high on germanium. Barriers for holes were 0.7 eV too high on average, and Al₂O₃'s and HfO₂'s on silicon 0.9 to 2.3 eV too high. Nine of the alloy channels weren't compared, SiGe among them. The channel's gap, which the barrier for electrons subtracts, is unchecked, as are the density, the permittivity and the bonds.", "properties": {}}, "caveats": ["By our own rule, a cell is partly crystallised if its cations' strongest Bragg peak is over half a perfect crystal's. Glassy ones have 0.15 to 0.4 of it, and some lie between.", "The hybrid's gaps of these glasses can miss those of real films by about 2 eV either way. Silica's is 9.9 eV against a measured 8.9 (Afanas'ev and Stesmans, 2000)."], "quench_ps": 14.7, "partly_crystallised": false, "density_g_cm3": 5.483, "optical_permittivity_zz": 3.698, "gap_ev": {"r2scan": 1.766, "hse06": 2.824, "dielectric_dependent_pbe0": 3.757, "dielectric_dependent_pbe0_with_vibrations": 3.512}, "cations": {"Si": {"anions_around": 4.0, "median_bond_angstrom": 1.627}, "Sn": {"anions_around": 5.545, "median_bond_angstrom": 2.056}}, "largest_force_left_ev_angstrom": 0.19, "structure_from_learned_potential": {"lattice_angstrom": [[11.819, 0.0, 0.0], [0.0, 11.819, 0.0], [0.0, 0.0, 11.819]], "sites_fractional": [["O", 0.629, 0.1477, 0.4705], ["O", 0.4164, 0.1129, 0.3218], ["O", 0.6204, 0.1862, 0.7607], ["O", 0.8394, 0.6566, 0.428], ["Sn", 0.5777, 0.0903, 0.296], ["Sn", 0.4519, 0.7238, 0.4372], ["Sn", 0.671, 0.2444, 0.6068], ["Sn", 0.7417, 0.1757, 0.0822], ["O", 0.1933, 0.7098, 0.0626], ["O", 0.9186, 0.5356, 0.7222], ["O", 0.7495, 0.4914, 0.0211], ["Sn", 0.7455, 0.3885, 0.88], ["O", 0.4411, 0.375, 0.8935], ["O", 0.9256, 0.6307, 0.0748], ["O", 0.3247, 0.494, 0.0615], ["Sn", 0.946, 0.0028, 0.2649], ["Sn", 0.8287, 0.2884, 0.3294], ["O", 0.3893, 0.1864, 0.7673], ["O", 0.065, 0.7293, 0.5042], ["Sn", 0.3144, 0.3341, 0.0167], ["O", 0.5741, 0.0287, 0.9024], ["Sn", 0.3511, 0.5241, 0.5652], ["O", 0.6543, 0.2737, 0.9692], ["Sn", 0.4815, 0.5432, 0.8618], ["O", 0.6055, 0.7106, 0.3571], ["O", 0.2897, 0.3669, 0.5872], ["Sn", 0.0426, 0.6203, 0.6324], ["O", 0.0251, 0.9306, 0.6693], ["O", 0.6874, 0.2239, 0.251], ["O", 0.8471, 0.0488, 0.13], ["O", 0.2257, 0.9111, 0.7619], ["O", 0.0707, 0.1024, 0.2175], ["O", 0.8453, 0.8938, 0.5384], ["Sn", 0.0451, 0.7375, 0.1188], ["O", 0.6734, 0.836, 0.0634], ["O", 0.3955, 0.8721, 0.0072], ["O", 0.1851, 0.5471, 0.5084], ["O", 0.0009, 0.3193, 0.3223], ["O", 0.6384, 0.4687, 0.406], ["Sn", 0.8944, 0.3961, 0.6241], ["Sn", 0.5381, 0.9419, 0.047], ["Sn", 0.3227, 0.3331, 0.7455], ["O", 0.5405, 0.6373, 0.9888], ["O", 0.3524, 0.6627, 0.8756], ["O", 0.7921, 0.6963, 0.8789], ["O", 0.9069, 0.7372, 0.6685], ["O", 0.9923, 0.4793, 0.5137], ["O", 0.8378, 0.8541, 0.2758], ["Sn", 0.1855, 0.6802, 0.3895], ["O", 0.8698, 0.2788, 0.143], ["Sn", 0.7675, 0.6402, 0.724], ["Sn", 0.3579, 0.7137, 0.0382], ["O", 0.6451, 0.5121, 0.8112], ["O", 0.386, 0.5638, 0.3959], ["O", 0.0587, 0.4098, 0.1014], ["O", 0.0331, 0.1705, 0.9957], ["O", 0.9087, 0.3621, 0.9231], ["Sn", 0.9343, 0.7887, 0.4057], ["Si", 0.6163, 0.4885, 0.5403], ["O", 0.4554, 0.8247, 0.7422], ["Sn", 0.9509, 0.0145, 0.9932], ["Sn", 0.3505, 0.5178, 0.231], ["Sn", 0.3239, 0.2403, 0.2849], ["O", 0.7759, 0.3302, 0.7242], ["O", 0.8266, 0.9182, 0.7727], ["O", 0.3095, 0.7833, 0.3633], ["Sn", 0.9015, 0.4611, 0.094], ["O", 0.8594, 0.1148, 0.3733], ["O", 0.3312, 0.6959, 0.5788], ["O", 0.2155, 0.2836, 0.3983], ["Sn", 0.0437, 0.2563, 0.8467], ["Sn", 0.2981, 0.7623, 0.737], ["O", 0.0263, 0.318, 0.6943], ["O", 0.0431, 0.9251, 0.891], ["Si", 0.901, 0.8761, 0.6678], ["O", 0.5188, 0.5832, 0.5607], ["O", 0.8091, 0.095, 0.9239], ["O", 0.6009, 0.0869, 0.1187], ["Sn", 0.1151, 0.4143, 0.4105], ["Sn", 0.7117, 0.0393, 0.785], ["O", 0.804, 0.3146, 0.4993], ["Si", 0.5576, 0.8431, 0.6529], ["Sn", 0.6702, 0.8282, 0.2473], ["Sn", 0.731, 0.5815, 0.3293], ["O", 0.7378, 0.5253, 0.597], ["O", 0.4204, 0.3669, 0.2397], ["O", 0.2259, 0.2633, 0.1472], ["O", 0.4066, 0.1939, 0.0235], ["Sn", 0.7567, 0.032, 0.4927], ["O", 0.6508, 0.7444, 0.6735], ["O", 0.1858, 0.5258, 0.2916], ["Sn", 0.0511, 0.2517, 0.1558], ["O", 0.6722, 0.9656, 0.3622], ["O", 0.9992, 0.8989, 0.1153], ["O", 0.5652, 0.3721, 0.5932], ["O", 0.6226, 0.9656, 0.6603], ["Si", 0.1048, 0.9732, 0.7757], ["O", 0.0509, 0.7137, 0.2861], ["O", 0.5126, 0.849, 0.5231], ["O", 0.1594, 0.6599, 0.74], ["O", 0.1049, 0.1101, 0.7814], ["Sn", 0.7081, 0.6661, 0.0153], ["O", 0.7883, 0.1162, 0.6371], ["O", 0.2053, 0.3286, 0.8767], ["Sn", 0.5063, 0.1908, 0.8886], ["O", 0.8239, 0.4555, 0.2585], ["O", 0.382, 0.4977, 0.7321], ["O", 0.4131, 0.665, 0.1876], ["O", 0.7188, 0.6663, 0.1841], ["O", 0.0252, 0.9261, 0.3865], ["O", 0.5267, 0.9165, 0.219]]}, "structure_after_r2scan": {"lattice_angstrom": [[11.569, -0.352, 0.2], [-0.352, 12.094, -0.081], [0.2, -0.081, 11.3]], "sites_fractional": [["O", 0.6219, 0.1266, 0.4833], ["O", 0.4085, 0.1035, 0.3121], ["O", 0.5954, 0.1585, 0.7551], ["O", 0.8411, 0.6651, 0.4432], ["Sn", 0.5698, 0.071, 0.3124], ["Sn", 0.4349, 0.7336, 0.4308], ["Sn", 0.6662, 0.238, 0.6117], ["Sn", 0.7366, 0.1595, 0.0859], ["O", 0.1904, 0.6797, 0.0645], ["O", 0.929, 0.5575, 0.7082], ["O", 0.7079, 0.491, 0.0457], ["Sn", 0.689, 0.3958, 0.8931], ["O", 0.5025, 0.4006, 0.9034], ["O", 0.9157, 0.6237, 0.0639], ["O", 0.3339, 0.4909, 0.0618], ["Sn", 0.9466, 0.9999, 0.2515], ["Sn", 0.83, 0.2821, 0.3277], ["O", 0.3633, 0.2272, 0.8373], ["O", 0.0685, 0.7404, 0.5046], ["Sn", 0.3331, 0.3421, 0.98], ["O", 0.5654, 0.0103, 0.9081], ["Sn", 0.3292, 0.5265, 0.5881], ["O", 0.645, 0.2516, 0.9765], ["Sn", 0.4848, 0.5464, 0.8191], ["O", 0.6009, 0.7087, 0.3778], ["O", 0.2484, 0.3629, 0.5568], ["Sn", 0.0625, 0.6651, 0.661], ["O", 0.0639, 0.9478, 0.662], ["O", 0.6836, 0.2052, 0.2602], ["O", 0.8406, 0.0349, 0.121], ["O", 0.2805, 0.9455, 0.741], ["O", 0.0584, 0.0921, 0.1481], ["O", 0.874, 0.9103, 0.5415], ["Sn", 0.0416, 0.7341, 0.1031], ["O", 0.6656, 0.8248, 0.0714], ["O", 0.3861, 0.837, 0.0039], ["O", 0.1642, 0.5663, 0.5545], ["O", 0.0056, 0.3021, 0.2997], ["O", 0.6082, 0.4812, 0.419], ["Sn", 0.888, 0.4084, 0.6238], ["Sn", 0.5267, 0.9148, 0.0578], ["Sn", 0.2544, 0.2879, 0.7163], ["O", 0.5299, 0.6375, 0.9724], ["O", 0.3503, 0.6455, 0.851], ["O", 0.7866, 0.7177, 0.8803], ["O", 0.9236, 0.7645, 0.6874], ["O", 0.9933, 0.4299, 0.4842], ["O", 0.842, 0.8501, 0.276], ["Sn", 0.1643, 0.6506, 0.3888], ["O", 0.859, 0.2796, 0.1363], ["Sn", 0.778, 0.651, 0.7196], ["Sn", 0.3598, 0.6729, 0.0341], ["O", 0.6614, 0.5387, 0.8097], ["O", 0.385, 0.563, 0.4207], ["O", 0.0382, 0.4102, 0.0592], ["O", 0.0138, 0.2002, 0.9655], ["O", 0.8635, 0.4074, 0.9234], ["Sn", 0.9441, 0.7956, 0.4036], ["Si", 0.6066, 0.4764, 0.562], ["O", 0.4943, 0.8215, 0.7603], ["Sn", 0.9672, 0.0301, 0.9786], ["Sn", 0.3612, 0.503, 0.2451], ["Sn", 0.3384, 0.2239, 0.2363], ["O", 0.7583, 0.3359, 0.7341], ["O", 0.8637, 0.9511, 0.7861], ["O", 0.2864, 0.7666, 0.3667], ["Sn", 0.8747, 0.4638, 0.0983], ["O", 0.8704, 0.1118, 0.3726], ["O", 0.3471, 0.6971, 0.6021], ["O", 0.2109, 0.2337, 0.3561], ["Sn", 0.0151, 0.344, 0.8847], ["Sn", 0.3239, 0.7886, 0.7544], ["O", 0.0167, 0.3394, 0.712], ["O", 0.1059, 0.0086, 0.8795], ["Si", 0.9323, 0.8993, 0.6734], ["O", 0.5122, 0.556, 0.6297], ["O", 0.8081, 0.1068, 0.9242], ["O", 0.5903, 0.0631, 0.1264], ["Sn", 0.1291, 0.3587, 0.4196], ["Sn", 0.7201, 0.0434, 0.7885], ["O", 0.7906, 0.3139, 0.4982], ["Si", 0.5785, 0.8357, 0.6438], ["Sn", 0.6691, 0.8188, 0.2568], ["Sn", 0.7277, 0.5822, 0.3483], ["O", 0.741, 0.5178, 0.595], ["O", 0.4304, 0.3638, 0.2605], ["O", 0.225, 0.2853, 0.1202], ["O", 0.4153, 0.212, 0.0572], ["Sn", 0.764, 0.029, 0.5003], ["O", 0.6695, 0.7394, 0.6371], ["O", 0.1908, 0.4948, 0.3157], ["Sn", 0.0524, 0.2561, 0.1341], ["O", 0.6796, 0.9594, 0.3641], ["O", 0.9939, 0.8859, 0.078], ["O", 0.5566, 0.3545, 0.6019], ["O", 0.6596, 0.9522, 0.6506], ["Si", 0.1619, 0.0117, 0.7456], ["O", 0.0408, 0.6972, 0.2784], ["O", 0.5059, 0.8552, 0.5264], ["O", 0.1569, 0.7341, 0.7802], ["O", 0.184, 0.1373, 0.6937], ["Sn", 0.6976, 0.66, 0.0172], ["O", 0.7964, 0.1283, 0.6423], ["O", 0.1902, 0.349, 0.8729], ["Sn", 0.5026, 0.1644, 0.908], ["O", 0.8185, 0.453, 0.2734], ["O", 0.3454, 0.4466, 0.7393], ["O", 0.4152, 0.653, 0.2008], ["O", 0.7169, 0.6619, 0.1955], ["O", 0.0456, 0.9261, 0.3554], ["O", 0.5136, 0.891, 0.24]]}, "run_times": ["r²SCAN and HSE06 on the channel's crystal in our DFT code (8 atoms): 279 s on 16 vCPUs (AMD EPYC).", "melt, quench and vibrations of the glass with PET-MAD, 6 runs (111 atoms): 1,186 to 2,713 s each on 4 vCPUs (AMD EPYC, Intel Xeon).", "r²SCAN relaxation of the glass in our DFT code, 6 runs (111 atoms): 157 to 743 s each on 16 vCPUs (AMD EPYC, Intel Xeon).", "levels of the glass in our DFT code, once with HSE06 and twice with dielectric-dependent PBE0, 6 runs (111 atoms): 330 to 728 s each on 16 vCPUs (AMD EPYC, Intel Xeon).", "melt and quench of the insulator on the channel with PET-MAD, 10 runs (250 atoms): 795 to 1,594 s each on 16 vCPUs (AMD EPYC, Intel Xeon).", "r²SCAN relaxation of the stack in our DFT code, 10 runs (250 atoms): 312 to 698 s each on 16 vCPUs (AMD EPYC, Intel Xeon)."]}